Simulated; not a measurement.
{"formula": "YMnIrGe2", "space_group": "I-4m2", "property": "magnetocrystalline anisotropy and orbital moments", "method": {"name": "r²SCAN with spin–orbit coupling, in the projected form, by second variation, summed by tetrahedra", "program": "dft", "known_error": "On 20 ferromagnetic metals in our tests, given their measured structures and orders, it had the measured easy direction for 16 and the anisotropy constant within a factor of two for 10, but another order can reverse its sign. r²SCAN has no unique form for spins that can tilt. On 60 random magnets with small cells, in the DFT code but with smearing, older PAW data and coarser k-meshes, the spin–orbit part in its multicollinear form, which we trust less, differed from the projected form's by a median of 21%, and had the other sign for 6. In the projected form, second variation came within 10% of self-consistent runs for 56 of the 58 of those that had both."}, "notes": ["In the calculated order, spins are opposed in half of the Mn–Mn pairs at 4.02 Å and in all at 5.69 Å. The real crystal's pattern can be another.", "With so heavy an element, second variation can be a third off a self-consistent result.", "The anisotropy is for 0 K, and includes the dipolar energy. We haven't tested the orbital moments against measurements.", "The remaining notes are on the crystal's structure and ground state.", "r²SCAN can give a metal moments that are too large, or that the real one lacks, and can choose the wrong order."], "caution": "The crystal's structure or ground state is in some doubt; see the notes after the results.", "values": {"anisotropy_constant_MJ_per_m3": 1.79, "anisotropy_energy_meV_per_magnetic_atom": 0.98, "easy_axis": "b", "hard_axis": "[0.60 0 1]", "direction_is_clear_of_the_k_point_error": true, "orbital_moments_μB": {"spins along b": {"Y": 0.005, "Mn": 0.048}, "spins along [1 0 −0.08]": {"Y": 0.002, "Mn": 0.057}}}, "structure": {"cell": {"a": 4.023, "c": 10.803}, "sites": [["Y", "2a", 0, 0, 0], ["Mn", "2c", 0, 0.5, 0.25], ["Ir", "2d", 0, 0.5, 0.75], ["Ge", "4e", 0, 0, 0.3855]], "relaxed_in": "r²SCAN", "starting_structure": "a calculated one from the Alexandria database"}, "ground_state": {"method": "r²SCAN", "program": "dft", "energy_above_hull_meV_per_atom": 0, "magnetic_order": "antiferromagnetic"}, "notes_on_the_results": {"notes": ["Spin–orbit coupling is added to the collinear state by second variation. In r²SCAN the spin moments within atomic spheres are Mn ±3.52; Ge ±0.04 and 0.00 μB.", "The easiest direction is b. Spins along [1 0 −0.08] cost 0.98 meV per magnetic atom more, and along [0.60 0 1], the hardest, 3.04. The barrier between the first two is K = 1.79 MJ/m³, to within about 0.09 from the k-points and how they are summed. The order has less symmetry than the crystal, and this is for the domain whose spins are reversed by the shortest step along a and kept by that along b.", "In meV per magnetic atom, the energy along [1 0 −0.08] less that along b is made of +1.00 from spin–orbit coupling in second variation with smearing, −0.07 from removing the smearing and +0.05 from the dipolar fields between the atoms (without a sample's shape). Half the change in each element's spin–orbit energy is Y −0.02, Mn −0.18, Ir +1.25, Ge −0.05. That splits what two elements cause together equally between them, and would add up to the first part if second order were exact.", "Orbital moments are means over a site's atoms, projected on orthogonalised (Löwdin) atomic orbitals, in second variation, and positive where parallel to the atom's spin.", "The dipolar part is summed over the spin density of the run without spin–orbit coupling. It leaves out each atom's field on itself, taking an atom to be all the points that lie nearest to it.", "In its projected form, r²SCAN sees the spin density only along the direction that is being tested, so a tilt of the spins away from that direction has no exchange field.", "The finest k-mesh has 6,480 points. The directions' energies are summed on it by tetrahedra, which have no smearing but converge more slowly with the k-mesh. The density, the spin and orbital moments and the elements' shares have a Gaussian smearing of 0.1 eV. The PAW data and the cutoff, of 627 eV, are the defaults of the DFT code.", "The remaining notes are on the crystal's structure and ground state.", "In its magnetic order, a distortion shifts atoms by up to 0.01 Å, which is averaged out in the structure that is given."]}, "run_times": {"this_property": ["r²SCAN single point (10 atoms, 240 k-points, spin-polarised): 25 s on 8 vCPUs (Intel Xeon).", "NumPy and SciPy, dipolar sum over the spin density: 4 s on 8 vCPUs (Intel Xeon).", "r²SCAN single point with force-theorem magnetic anisotropy, continued from the converged state, 2 runs (10 atoms, 240 k-points, spin-polarised): 6.5 min (1,920-point k-mesh for the non-self-consistent bands) and 20 min (6,480-point k-mesh for the non-self-consistent bands) on 8 vCPUs (Intel Xeon).", "Together these used 3.6 vCPU-hours."]}}